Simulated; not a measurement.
{"material": "amorphous SiO₂/largely crystalline HfO₂ with an oxide layer of Pm", "family": "dipole layers between amorphous silica and largely crystalline hafnia", "design": {"dopant": "Pm", "codopant": null, "share": 50}, "added_cations_1e14_per_cm2": {"Pm": 7.26}, "method": "Learned potentials made this structure. NEP89 quenched the two films, and PET-MAD relaxed them, and then, with every mass set to 25 u, melted the middle of the stack at 5000 K, held it at 3200 K for 4.5 ps, cooled it to 1400 K in 9 ps and then to 100 K, and relaxed it. r²SCAN in our DFT code at 500 eV (PAW, Γ point, dipole correction) then relaxed it for up to 12 steps, towards 0.12 eV/Å. Atoms tagged 0 stayed where the potentials put them, and those tagged 2 moved as one body. The undoped stacks' and crystalline oxides' values were calculated beforehand in our DFT code, with the same PAW files. A threshold shift is the vacuum step of a blank, which is the same stack with a layer of HfO₂, less this stack's. The learned potential is poor for open 4f shells, so it melted La in place of Pm, and only the DFT relaxation tells the two apart. There Pm is trivalent, with its 4f electrons held in the core, so their levels are left out of the gap.", "check_against_measurements": "This method missed its check: for six elements, differences between mean shifts were 0.32 V off, where 0.25 was allowed and predicting no change gives 0.44. That supports a large change's direction, and not its size. The other quantities are unchecked. No measured shift was compared for Pm.", "limits": "There is no silicon channel, gate metal or fixed charge, and the layer was put at the interface by hand. The potentials have no explicit long-range electrostatics. PET-MAD's energies favour large dipoles more than r²SCAN's do, so it probably exaggerates differences between layers. The slab's free faces can set its gap. The melt's height is fixed by an assumed volume for each oxide, which the added thickness mostly repeats.", "note": "This is one small glass. Its step scatters from glass to glass by 0.6 to 1.2 V, depending on the layer, so only the mean of many is a prediction. A state's shares are as our DFT code divides it among the atoms, and another division would give other shares.", "caution": "Some of these results are doubtful; see the notes after them.", "zero_of_the_shifts": "The blank only adds HfO₂ to HfO₂, which should shift nothing, yet its vacuum step lies 0.26 ± 0.05 V from that of the stack with no layer, for an unknown cause. So the zero of these shifts is unsure by about that much, and those from the blank were mostly more negative than the measured ones.", "threshold_shift_of_all_cells_V": {"mean": -0.532, "standard_error": 0.08, "cells": 127, "mean_from_the_stack_with_no_layer": -0.267}, "r2SCAN": {"vacuum_step_hafnia_less_silica_eV": -1.157, "slab_gap_eV": 4.071, "highest_filled_state_shares": {"O": 0.95, "Si": 0.0, "Hf": 0.02, "Pm": 0.03}, "lowest_empty_state_shares": {"O": 0.48, "Si": 0.0, "Hf": 0.48, "Pm": 0.04}, "threshold_shift_V": -0.842, "largest_force_left_eV_per_angstrom": 0.095, "dopants": {"Pm": {"effective_coordination_number": 5.13, "oxygen_bond_angstrom": 2.361, "share_of_its_oxygens_on_Si": 0.25, "share_of_its_oxygens_on_Hf": 0.78}}, "Si_O_Si_bridges": 44, "oxygens_on_one_Si": 8, "O_O_bonds": 0}, "HSE06_on_that_structure": {"vacuum_step_hafnia_less_silica_eV": -1.251, "slab_gap_eV": 5.041}, "structure_from_the_learned_potentials": {"cell_angstrom": [10.5, 10.5, 29.0], "elements": "O O O O Si O O Si O O O Si O O Si O O Si O O O O O O O O O O Si O Si O Si O O Si O Si O O O O Si O Si O O Si O O Si Si Si O O Si O O O O O Si Si O Si Si O Si Si Si O O O O O O O O O O O Hf Hf O Hf Hf O O O O O O O O O O O O O Hf O Hf O Hf O O O Hf O O O O Hf O O O O O Hf O Hf O Hf Hf Hf Hf Hf Hf Hf Hf O O O Hf Hf O O Hf O O O Hf O Hf Pm O O Pm Pm Pm O O O O O O O Pm Pm O Pm Pm O O", "tags": "10111101010011110011001101001001100010001001010101010111000000010100100111211111222121211122212122222212121112221111221211211111212212222222111211111111111111111111", "positions_angstrom": [[0.903, 1.974, 9.699], [8.316, 8.392, 5.306], [3.082, 8.577, 11.433], [1.337, 3.998, 13.015], [10.247, 3.653, 12.996], [10.021, 7.521, 12.274], [6.318, 6.711, 5.127], [4.626, 3.706, 10.345], [1.421, 1.264, 5.381], [6.148, 5.264, 13.528], [6.534, 1.057, 5.806], [5.37, 5.598, 5.819], [3.81, 0.263, 10.274], [4.18, 4.897, 9.352], [7.879, 10.384, 10.606], [9.978, 2.441, 11.942], [9.181, 1.003, 5.447], [1.27, 0.757, 8.678], [7.506, 6.547, 11.747], [8.961, 0.983, 10.125], [0.269, 9.429, 5.582], [5.67, 9.144, 5.614], [9.485, 4.98, 12.439], [3.559, 7.359, 9.204], [2.613, 5.385, 7.422], [2.412, 6.099, 11.339], [7.86, 4.992, 7.983], [8.038, 2.604, 7.164], [3.496, 7.113, 10.828], [3.978, 0.631, 5.582], [2.709, 4.539, 6.038], [9.353, 6.108, 9.994], [2.957, 3.594, 13.048], [3.137, 3.019, 6.335], [5.168, 0.045, 7.879], [8.206, 8.943, 8.206], [1.461, 9.948, 9.629], [0.126, 0.5, 5.965], [1.202, 4.577, 5.446], [2.591, 0.856, 7.751], [1.773, 0.18, 12.166], [9.595, 8.329, 7.628], [6.825, 8.054, 5.889], [4.992, 6.832, 11.547], [2.78, 1.459, 6.25], [4.984, 2.4, 9.425], [8.992, 4.563, 5.644], [9.138, 6.356, 11.597], [10.44, 6.802, 5.653], [7.971, 10.045, 12.162], [10.389, 5.257, 6.126], [2.508, 10.018, 10.9], [3.793, 6.082, 8.263], [0.396, 0.798, 14.848], [9.32, 3.561, 9.645], [6.133, 5.686, 11.982], [3.939, 5.173, 5.15], [8.042, 10.459, 7.641], [7.034, 8.044, 7.518], [0.086, 0.824, 7.577], [4.993, 6.322, 7.22], [9.786, 8.22, 6.012], [7.77, 4.099, 6.634], [8.16, 8.992, 9.798], [9.235, 4.966, 8.853], [5.054, 0.76, 9.374], [6.305, 4.276, 5.975], [5.329, 0.082, 6.256], [9.93, 2.253, 10.333], [7.97, 1.132, 6.529], [10.423, 5.112, 7.761], [3.08, 2.316, 14.039], [8.195, 8.139, 14.694], [1.58, 3.354, 16.452], [5.73, 7.138, 23.818], [9.812, 7.086, 20.198], [7.147, 2.333, 19.145], [9.666, 5.447, 17.405], [4.495, 0.096, 20.214], [5.203, 7.566, 15.082], [8.493, 1.887, 22.056], [1.773, 8.884, 23.445], [4.359, 0.135, 22.345], [3.195, 2.124, 18.586], [9.606, 3.637, 22.345], [5.451, 5.557, 19.592], [5.771, 5.381, 21.862], [4.253, 10.129, 13.686], [4.988, 8.778, 17.796], [7.303, 4.84, 18.945], [8.172, 7.133, 23.871], [2.92, 0.134, 23.869], [3.244, 5.385, 22.057], [2.845, 6.148, 15.721], [0.479, 7.136, 23.817], [3.611, 4.923, 13.683], [5.73, 3.634, 23.82], [0.522, 8.883, 21.86], [2.921, 3.634, 23.873], [1.772, 5.384, 23.445], [8.172, 0.134, 23.869], [7.025, 8.883, 23.446], [1.96, 9.353, 18.737], [1.773, 1.882, 23.445], [5.387, 1.968, 17.497], [0.521, 5.385, 21.858], [9.73, 0.206, 20.221], [8.552, 6.448, 18.876], [4.267, 7.164, 20.181], [3.243, 1.886, 22.056], [8.495, 8.884, 22.056], [8.492, 5.385, 22.055], [3.5, 2.359, 16.582], [7.099, 10.043, 18.928], [0.076, 6.131, 15.095], [4.996, 5.119, 17.675], [8.171, 3.636, 23.872], [5.771, 1.876, 21.863], [4.906, 5.58, 15.236], [0.52, 1.876, 21.861], [8.643, 6.454, 15.741], [6.963, 0.418, 14.579], [7.023, 1.883, 23.447], [5.644, 8.882, 19.651], [2.461, 0.278, 14.12], [1.146, 5.337, 16.645], [8.593, 0.961, 18.825], [6.63, 3.676, 17.348], [4.358, 3.636, 22.349], [5.136, 1.895, 19.52], [2.921, 7.134, 23.87], [5.771, 8.882, 21.862], [8.273, 7.646, 17.3], [9.609, 0.135, 22.344], [7.024, 5.384, 23.447], [3.243, 8.884, 22.055], [0.48, 3.636, 23.815], [4.358, 7.136, 22.346], [5.731, 0.136, 23.818], [0.48, 0.135, 23.817], [3.043, 0.526, 16.137], [10.032, 1.987, 16.182], [10.342, 1.99, 18.205], [9.609, 7.135, 22.343], [1.667, 7.545, 20.034], [5.164, 3.446, 15.598], [8.05, 2.694, 16.342], [5.929, 8.92, 13.223], [6.988, 2.574, 14.246], [9.746, 9.545, 13.652], [1.689, 8.872, 14.508], [6.803, 7.198, 19.671], [9.556, 3.21, 14.386], [4.688, 3.73, 20.214], [7.067, 5.253, 15.947], [8.928, 0.312, 16.908], [1.738, 6.594, 18.026], [1.734, 6.7, 13.441], [6.937, 9.523, 16.499], [3.574, 3.308, 11.54], [2.979, 8.468, 16.732], [1.48, 0.924, 19.586], [5.97, 4.308, 11.104], [6.368, 0.345, 10.239]]}, "structure_after_r2SCAN": {"cell_angstrom": [10.5, 10.5, 29.0], "elements": "O O O O Si O O Si O O O Si O O Si O O Si O O O O O O O O O O Si O Si O Si O O Si O Si O O O O Si O Si O O Si O O Si Si Si O O Si O O O O O Si Si O Si Si O Si Si Si O O O O O O O O O O O Hf Hf O Hf Hf O O O O O O O O O O O O O Hf O Hf O Hf O O O Hf O O O O Hf O O O O O Hf O Hf O Hf Hf Hf Hf Hf Hf Hf Hf O O O Hf Hf O O Hf O O O Hf O Hf Pm O O Pm Pm Pm O O O O O O O Pm Pm O Pm Pm O O", "tags": "10111101010011110011001101001001100010001001010101010111000000010100100111211111222121211122212122222212121112221111221211211111212212222222111211111111111111111111", "positions_angstrom": [[0.928, 1.984, 9.683], [8.316, 8.392, 5.306], [2.901, 8.511, 11.406], [1.305, 4.101, 12.948], [10.223, 3.738, 12.899], [10.095, 7.557, 12.185], [6.318, 6.711, 5.127], [4.667, 3.734, 10.318], [1.421, 1.264, 5.381], [6.113, 5.231, 13.401], [6.534, 1.057, 5.806], [5.37, 5.598, 5.819], [3.778, 0.184, 10.24], [4.177, 4.87, 9.299], [7.905, 10.425, 10.576], [10.014, 2.476, 11.9], [9.181, 1.003, 5.447], [1.27, 0.757, 8.678], [7.52, 6.661, 11.711], [8.952, 1.03, 10.056], [0.269, 9.429, 5.582], [5.67, 9.144, 5.614], [9.438, 5.027, 12.318], [3.556, 7.362, 9.191], [2.613, 5.385, 7.422], [2.451, 6.029, 11.322], [7.86, 4.992, 7.983], [8.038, 2.604, 7.164], [3.474, 7.098, 10.809], [3.978, 0.631, 5.582], [2.709, 4.539, 6.038], [9.338, 6.164, 9.931], [2.932, 3.754, 12.996], [3.137, 3.019, 6.335], [5.168, 0.045, 7.879], [8.206, 8.943, 8.206], [1.423, 9.91, 9.562], [0.126, 0.5, 5.965], [1.202, 4.577, 5.446], [2.591, 0.856, 7.751], [1.606, 0.177, 12.038], [9.595, 8.329, 7.628], [6.825, 8.054, 5.889], [5.0, 6.914, 11.49], [2.78, 1.459, 6.25], [4.986, 2.369, 9.469], [8.992, 4.563, 5.644], [9.148, 6.429, 11.528], [10.44, 6.802, 5.653], [8.06, 10.14, 12.134], [10.389, 5.257, 6.126], [2.441, 9.975, 10.854], [3.793, 6.082, 8.263], [0.333, 0.902, 14.588], [9.333, 3.576, 9.635], [6.152, 5.769, 11.898], [3.939, 5.173, 5.15], [8.042, 10.459, 7.641], [7.034, 8.044, 7.518], [0.086, 0.824, 7.577], [4.993, 6.322, 7.22], [9.786, 8.22, 6.012], [7.77, 4.099, 6.634], [8.172, 9.016, 9.796], [9.235, 4.966, 8.853], [5.036, 0.731, 9.39], [6.305, 4.276, 5.975], [5.329, 0.082, 6.256], [9.952, 2.27, 10.304], [7.97, 1.132, 6.529], [10.423, 5.112, 7.761], [3.063, 2.447, 13.968], [8.251, 8.336, 14.515], [1.71, 3.681, 16.271], [5.602, 7.412, 23.506], [9.739, 7.366, 19.908], [7.036, 2.521, 18.906], [9.658, 5.674, 17.214], [4.394, 0.322, 19.923], [5.42, 7.738, 14.807], [8.365, 2.16, 21.744], [1.645, 9.157, 23.132], [4.231, 0.409, 22.033], [3.05, 2.294, 18.357], [9.478, 3.91, 22.033], [5.338, 5.832, 19.297], [5.643, 5.655, 21.55], [4.115, 10.196, 13.266], [4.857, 8.973, 17.468], [7.193, 5.058, 18.746], [8.044, 7.406, 23.559], [2.792, 0.408, 23.557], [3.116, 5.659, 21.745], [2.834, 6.53, 15.552], [0.351, 7.41, 23.504], [3.533, 5.088, 13.665], [5.602, 3.908, 23.508], [0.394, 9.156, 21.548], [2.793, 3.908, 23.56], [1.644, 5.658, 23.132], [8.044, 0.408, 23.557], [6.897, 9.157, 23.134], [1.785, 9.674, 18.542], [1.645, 2.156, 23.133], [5.258, 2.207, 17.296], [0.393, 5.659, 21.546], [9.567, 0.487, 19.923], [8.461, 6.658, 18.64], [4.113, 7.436, 19.873], [3.115, 2.159, 21.744], [8.367, 9.157, 21.744], [8.364, 5.659, 21.742], [3.43, 2.508, 16.325], [6.99, 10.214, 18.57], [0.097, 6.281, 14.886], [4.944, 5.41, 17.358], [8.043, 3.91, 23.56], [5.643, 2.15, 21.551], [4.912, 5.816, 15.13], [0.392, 2.149, 21.548], [8.657, 6.613, 15.531], [6.635, 0.515, 14.426], [6.895, 2.156, 23.135], [5.497, 9.124, 19.32], [2.456, 0.383, 13.927], [1.165, 5.598, 16.478], [8.434, 1.14, 18.488], [6.572, 3.854, 17.161], [4.23, 3.909, 22.037], [4.961, 2.148, 19.276], [2.793, 7.408, 23.558], [5.643, 9.156, 21.55], [8.219, 7.825, 17.067], [9.481, 0.409, 22.031], [6.896, 5.658, 23.135], [3.115, 9.158, 21.743], [0.352, 3.91, 23.502], [4.23, 7.41, 22.034], [5.603, 0.409, 23.506], [0.352, 0.408, 23.504], [2.983, 0.625, 15.934], [9.883, 2.023, 15.898], [10.259, 2.141, 17.877], [9.481, 7.409, 22.031], [1.538, 7.895, 19.79], [5.16, 3.637, 15.405], [7.908, 2.783, 16.163], [6.01, 9.174, 13.081], [6.84, 2.733, 14.144], [9.87, 9.559, 13.487], [1.638, 8.986, 14.384], [6.683, 7.449, 19.375], [9.463, 3.336, 14.265], [4.546, 4.018, 19.905], [7.096, 5.421, 15.779], [8.81, 0.415, 16.579], [1.67, 6.929, 17.834], [1.772, 6.837, 13.36], [6.872, 9.561, 16.25], [3.646, 3.387, 11.551], [2.77, 8.745, 16.604], [1.287, 1.216, 19.314], [6.03, 4.407, 10.972], [6.346, 0.305, 10.279]]}, "notes_on_the_results": {"known_limit": "Where our DFT code holds a lanthanide's 4f shell in the core, it uses pslibrary's PAW files with an added f projector. That projector was set by agreement with VASP, so a repeat in VASP isn't wholly independent. "}, "run_times": ["melt and quench of 2 cells with the learned potential PET-MAD, 64 runs (164 atoms): 2,072 to 5,028 s each on 4 vCPUs (AMD EPYC, Intel Xeon).", "r²SCAN relaxation in our DFT code, 128 runs (164 atoms): 156 to 1,005 s each on 16 vCPUs (AMD EPYC, Intel Xeon).", "HSE06 single point in our DFT code, 4 runs (164 atoms): 430 to 716 s each on 16 vCPUs (AMD EPYC, Intel Xeon)."]}